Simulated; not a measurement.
{"formula": "RbTl(CO3)2", "space_group": "C2/c", "property": "electric field gradients and quadrupole couplings", "method": {"name": "r²SCAN", "program": "dft", "known_error": "In our tests on 74 crystals, 83 quadrupole couplings of various elements lay typically 10% from the measured ones, and within 25% four times in five, though small ones can be far off."}, "notes": ["The gradients are for atoms at rest. Vzz is the tensor's principal value of largest size. A coupling is the size of eQVzz/h, for the isotope's tabulated quadrupole moment Q (Stone, IAEA, INDC(NDS)-0833, 2021). A site's number counts its element's sites in the structure's order.", "Spin–orbit coupling is left out, which can move the gradients at and beside Tl. In our tests it moved some heavy elements' by next to nothing, and Bi's in Bi₂Se₃ by over half.", "We haven't compared a gradient at Tl with measurement, so the known error doesn't cover it.", "The remaining notes are on the crystal's structure and ground state.", "The gap in r²SCAN is typically 20 to 30% too narrow, by our tests."], "caution": "Some of these results are doubtful; see the notes after them.", "structure": {"cell": {"a": 9.04, "b": 9.518, "c": 7.201, "beta": 115.82}, "sites": [["Rb", "4e", 0, 0.1018, 0.25], ["Tl", "4e", 0, 0.6428, 0.25], ["C", "8f", 0.2196, 0.3954, 0.2336], ["O", "8f", 0.084, 0.3492, 0.0936], ["O", "8f", 0.1425, 0.1676, 0.7053], ["O", "8f", 0.2232, 0.4882, 0.8307]], "relaxed_in": "r²SCAN", "starting_structure": "a calculated one from the Alexandria database"}, "values": {"sites": {"Rb": {"Vzz_1e21_V_per_m2": 5.12, "asymmetry": 0.05, "Vzz_axis": "at 86° to its shortest bond (to O)", "isotope": "87Rb", "quadrupole_coupling_size_MHz": 16.5, "highest_NQR_line_MHz": 8.27}, "Tl": {"Vzz_1e21_V_per_m2": -8.27, "asymmetry": 0.69}, "C": {"Vzz_1e21_V_per_m2": 2.8, "asymmetry": 0.13}, "O1": {"Vzz_1e21_V_per_m2": -14.3, "asymmetry": 0.83, "isotope": "17O", "quadrupole_coupling_size_MHz": 8.86, "highest_NQR_line_MHz": 2.41}, "O2": {"Vzz_1e21_V_per_m2": 12.9, "asymmetry": 0.71, "isotope": "17O", "quadrupole_coupling_size_MHz": 7.97, "highest_NQR_line_MHz": 2.21}, "O3": {"Vzz_1e21_V_per_m2": 12.1, "asymmetry": 0.21, "isotope": "17O", "quadrupole_coupling_size_MHz": 7.47, "highest_NQR_line_MHz": 2.22}}}, "ground_state": {"method": "r²SCAN", "program": "dft", "energy_above_hull_meV_per_atom": 0, "magnetic_order": "none"}, "notes_on_the_results": {"notes": ["Where the asymmetry is near 1, Vzz's sign and axis say little."]}, "run_times": {"this_property": ["r²SCAN single point with electric field gradients (20 atoms, 144 k-points): 10 s on 16 vCPUs (Intel Xeon)."]}}